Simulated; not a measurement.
{"material": "amorphous In₃₀Zn₂₉Sn₂₇Ge₁₄ oxide", "nominal_atomic_percent": {"Ge": 5.47, "In": 11.72, "O": 60.94, "Sn": 10.55, "Zn": 11.33}, "how_its_cells_were_made": "The learned potential PET-MAD-S 1.6 cooled 6 melts of about 102 atoms (starting temperature 3200 to 3900 K) at 70 to 87 K/ps, with its pressure corrected to DFT's, to 45% of their starting temperature, and then to 300 K in a few ps. VASP, in r²SCAN+rVV10 without spin, then relaxed each glass's atoms and volume at 0 K. Springs kept the hot anions from pairing. So fast a quench leaves more disorder than a real glass has, and the composition may really crystallise or unmix.", "cells": 6, "density": {"method": "The volume that VASP's r²SCAN+rVV10 gave after the learned potential's quench.", "known_error": "It was 4% from the measured density (root mean square) in 45 oxide glasses and dense films.", "g_per_cm3": 6.15}, "thermal_conductivity": {"method": "Calculated by the harmonic theory of Allen and Feldman, in r²SCAN+rVV10 without spin, by our plane-wave PAW DFT code. That relaxed each cell's atoms again at its volume, to 0.003 eV/Å, and found its force constants by perturbation theory, at 500 eV and Γ. They were interpolated to 4×4×4 wavevectors, with the long-ranged forces of the Born charges. A mode's diffusivity sums its couplings to the others by the heat flux, and we gave that sum's delta function a Gaussian's standard deviation of 0.97 to 1 meV, which is four spacings of the lower half of the modes. The modes have Bose–Einstein statistics, and the structure is frozen at every temperature. Anharmonicity, the long free paths of sound waves, any electrons' heat and a film's interfaces are left out.", "known_error": "It usually reads low, and it failed its check on films. For about 55 bulk oxide glasses at room temperature, it gave a median 0.8 of the measured value, and 0.65 to 1.1 for eight in ten. About a quarter of those were measured as diffusivities, which we multiplied by our own heat capacities. For 19 oxide and nitride films the median was 0.8 too, but that range was 0.5 to 1.6, and it predicted the changes between one laboratory's films no better than assuming none. In–Zn and In–Ga–Zn oxides read 0.45 to 0.75, and no oxide of Hf or Zr could be checked. Other temperatures are nearly unchecked, and the cold values can be much lower still, as Si₃N₄'s was at 100 K.", "numerical_tests": "In tests on three to fourteen oxide cells each, other k-points, a higher cutoff or HSE06 moved the value at 300 K by under 2%. Twice the atoms moved Al₂O₃'s by 2%, and SiO₂'s by −1 ± 8%. VASP's force constants, with our own sum, agreed within 3% in two cells.", "cautions": ["Some of these results are doubtful; see the notes after them."], "at_300_k_w_per_m_k": 0.747, "its_standard_error_over_the_cells": 0.009, "by_cell_at_300_k_w_per_m_k": {"1": 0.751, "2": 0.723, "3": 0.726, "4": 0.735, "5": 0.777, "6": 0.769}, "thermal_diffusivity_at_300_k_mm2_per_s": 0.298, "by_temperature_w_per_m_k": {"100 K": 0.432, "150 K": 0.561, "200 K": 0.648, "250 K": 0.706, "300 K": 0.747, "400 K": 0.796, "500 K": 0.823, "600 K": 0.839}, "notes_on_the_results": {"cautions": ["In cell 5, the Bragg reflections are near or over our limit for a glass, so there may be some crystalline order."]}}, "minimum_thermal_conductivity": {"method": "Cahill and Pohl's formula, for comparison, with the speeds of sound from Voigt's averages of VASP's r²SCAN+rVV10 elastic constants. For those a learned potential proposed how the ions follow a strain.", "known_error": "For about 75 oxides and nitrides, the value at 300 K was a median 1.0 times the measured one, and 0.7 to 1.6 for eight in ten. Such cells' Young's moduli average about a fifth under the measured ones, so the speeds are probably a tenth low.", "longitudinal_and_transverse_speeds_km_per_s": [4.96, 2.5], "at_300_k_w_per_m_k": 0.91, "at_high_temperature_w_per_m_k": 1.0}, "thermodynamics": {"method": "Our harmonic sums over the same r²SCAN+rVV10 modes of our DFT code, at constant volume.", "known_error": "They weren't checked against measurements. They leave out anharmonicity, expansion, the glass transition and the configurational entropy.", "heat_capacity_j_per_g_k": {"100 K": 0.183, "150 K": 0.265, "200 K": 0.327, "250 K": 0.374, "300 K": 0.407, "400 K": 0.451, "500 K": 0.475, "600 K": 0.49}, "vibrational_entropy_at_300_k_j_per_k_and_mole_of_atoms": 21.4, "zero_point_energy_mev_per_atom": 65.0}, "vibrations": {"method": "Our sums over the same harmonic r²SCAN+rVV10 modes and Allen–Feldman diffusivities of our DFT code, with the cells pooled. A participation ratio is 1 where all atoms share a mode's energy equally.", "known_error": "They weren't checked against measurements. In four cells of various glasses, VASP's wavenumbers agreed within about 5 cm⁻¹ (root mean square). So small a cell describes the lowest band poorly, and overstates a localised mode's participation ratio.", "columns": ["per cent of the modes", "their mean diffusivity in mm²/s", "per cent of the conductivity at 300 K", "their mean participation ratio at Γ", "per cent of the infrared intensity at Γ, by the Born charges of every cell"], "by_wavenumber_per_cm": {"0 to 50": [2.0, 0.774, 6.7, 0.19, 0.3], "50 to 100": [9.0, 0.46, 17.8, 0.28, 1.2], "100 to 150": [11.6, 0.397, 19.4, 0.33, 2.5], "150 to 200": [9.9, 0.355, 14.4, 0.38, 4.3], "200 to 250": [9.0, 0.29, 10.4, 0.39, 5.9], "250 to 300": [7.8, 0.21, 6.2, 0.36, 6.4], "300 to 350": [6.5, 0.198, 4.6, 0.3, 9.4], "350 to 400": [5.5, 0.201, 3.7, 0.25, 10.2], "400 to 450": [5.6, 0.214, 3.7, 0.23, 11.6], "450 to 500": [5.9, 0.225, 3.8, 0.25, 12.4], "500 to 550": [5.8, 0.221, 3.4, 0.22, 8.6], "550 to 600": [5.2, 0.201, 2.5, 0.18, 6.6], "600 to 650": [4.4, 0.153, 1.4, 0.14, 6.0], "650 to 700": [4.0, 0.123, 1.0, 0.12, 4.0], "700 to 750": [3.5, 0.1, 0.6, 0.09, 5.0], "750 to 800": [2.3, 0.07, 0.2, 0.06, 2.8], "800 to 850": [1.7, 0.037, 0.1, 0.04, 2.1], "850 to 900": [0.4, 0.015, 0.0, 0.02, 0.6], "900 to 950": [0.1, 0.033, 0.0, 0.01, 0.2]}}, "dielectric_response": {"method": "Perturbation theory in r²SCAN+rVV10 by our DFT code, on a shifted 2×2×2 mesh, with the ions' part from the harmonic modes at Γ. One soft mode can dominate that part in a cell, so these are medians over every cell.", "known_error": "These weren't themselves checked against measurements. In 356 oxide cells both constants were a median 2% above those of a method in VASP, whose static constant erred by about 25% against measured oxides. That one was 1.6 to 1.8 times too high for five of nine films with much La or Zr, and only 0.4 to 0.6 of the four highest measured constants, those of Nb₂O₅, SrTa₂O₆, LaLuO₃ and a bismuth borate.", "electronic_dielectric_constant": 4.14, "static_dielectric_constant": 14.5, "mean_born_charges_e": {"Ge": 3.42, "In": 3.29, "O": -2.04, "Sn": 3.99, "Zn": 2.19}}, "run_times": ["r²SCAN+rVV10 relaxation, perturbation theory with a field and Allen–Feldman sums in our DFT code, 6 runs (100 to 103 atoms): 660 to 827 s each on 16 vCPUs (AMD EPYC)."]}